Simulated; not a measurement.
{"material": "amorphous SiO₂/largely crystalline HfO₂ with an oxide layer of Nd", "family": "dipole layers between amorphous silica and largely crystalline hafnia", "design": {"dopant": "Nd", "codopant": null, "share": 50}, "added_cations_1e14_per_cm2": {"Nd": 7.26}, "method": "Learned potentials made this structure. NEP89 quenched the two films, and PET-MAD relaxed them, and then, with every mass set to 25 u, melted the middle of the stack at 5000 K, held it at 3200 K for 4.5 ps, cooled it to 1400 K in 9 ps and then to 100 K, and relaxed it. r²SCAN in our DFT code at 500 eV (PAW, Γ point, dipole correction) then relaxed it for up to 12 steps, towards 0.12 eV/Å. Atoms tagged 0 stayed where the potentials put them, and those tagged 2 moved as one body. The undoped stacks' and crystalline oxides' values were calculated beforehand in our DFT code, with the same PAW files. A threshold shift is the vacuum step of a blank, which is the same stack with a layer of HfO₂, less this stack's. The learned potential is poor for open 4f shells, so it melted La in place of Nd, and only the DFT relaxation tells the two apart. There Nd is trivalent, with its 4f electrons held in the core, so their levels are left out of the gap.", "check_against_measurements": "This method missed its check: for six elements, differences between mean shifts were 0.32 V off, where 0.25 was allowed and predicting no change gives 0.44. That supports a large change's direction, and not its size. The other quantities are unchecked. No measured shift was compared for Nd.", "limits": "There is no silicon channel, gate metal or fixed charge, and the layer was put at the interface by hand. The potentials have no explicit long-range electrostatics. PET-MAD's energies favour large dipoles more than r²SCAN's do, so it probably exaggerates differences between layers. The slab's free faces can set its gap. The melt's height is fixed by an assumed volume for each oxide, which the added thickness mostly repeats.", "note": "This is one small glass. Its step scatters from glass to glass by 0.6 to 1.2 V, depending on the layer, so only the mean of many is a prediction. A state's shares are as our DFT code divides it among the atoms, and another division would give other shares.", "caution": "Some of these results are doubtful; see the notes after them.", "zero_of_the_shifts": "The blank only adds HfO₂ to HfO₂, which should shift nothing, yet its vacuum step lies 0.26 ± 0.05 V from that of the stack with no layer, for an unknown cause. So the zero of these shifts is unsure by about that much, and those from the blank were mostly more negative than the measured ones.", "threshold_shift_of_all_cells_V": {"mean": -0.508, "standard_error": 0.069, "cells": 127, "mean_from_the_stack_with_no_layer": -0.242}, "r2SCAN": {"vacuum_step_hafnia_less_silica_eV": -0.156, "slab_gap_eV": 3.889, "highest_filled_state_shares": {"Si": 0.0, "O": 0.96, "Hf": 0.04, "Nd": 0.0}, "lowest_empty_state_shares": {"Si": 0.11, "O": 0.63, "Hf": 0.08, "Nd": 0.18}, "threshold_shift_V": -1.627, "largest_force_left_eV_per_angstrom": 0.348, "dopants": {"Nd": {"effective_coordination_number": 5.14, "oxygen_bond_angstrom": 2.393, "share_of_its_oxygens_on_Si": 0.42, "share_of_its_oxygens_on_Hf": 0.61}}, "Si_O_Si_bridges": 42, "oxygens_on_one_Si": 12, "O_O_bonds": 0}, "structure_from_the_learned_potentials": {"cell_angstrom": [10.5, 10.5, 30.0], "elements": "Si Si Si O O Si O Si O O O O O Si O Si O Si O O O Si O O Si O O O O O Si Si Si O Si Si O Si O O O O Si O Si O O O O O Si Si O O O Si Si O O O Si O O Si O O O O O O O O O O Hf O Hf Hf Hf O O Hf O O O O O O Hf Hf O Hf Hf O O Hf Hf O O Hf Hf Hf O O O Hf O Hf O Hf Hf O O O O O Hf O O Hf O O O O O O O O O O Hf O O O O O Hf O O Hf O O O Hf O O Nd O Nd Nd O Nd O O O O O Nd O O O Nd Nd Nd", "tags": "01111111100001010101110111110010001100111110011111000000000100001001011121112222112112211221212212122121211122121112112211112121121122212122222111111111111111111111", "positions_angstrom": [[6.223, 4.49, 6.769], [6.008, 4.126, 9.852], [8.464, 2.662, 10.915], [4.792, 3.272, 10.447], [9.176, 5.297, 12.913], [1.839, 5.772, 10.583], [1.041, 5.057, 9.385], [0.251, 5.535, 13.321], [0.973, 5.629, 11.919], [4.187, 0.811, 6.118], [7.568, 8.087, 6.22], [6.368, 3.982, 8.297], [7.666, 4.291, 6.021], [5.914, 9.174, 12.123], [9.73, 7.758, 7.701], [2.965, 1.607, 17.178], [4.166, 2.169, 8.313], [10.164, 8.376, 13.068], [9.373, 4.705, 7.956], [1.774, 2.072, 16.174], [2.998, 1.037, 13.164], [3.395, 0.168, 11.877], [4.89, 8.663, 6.574], [0.83, 4.336, 14.22], [8.036, 6.418, 12.454], [5.657, 5.688, 9.95], [6.65, 9.446, 16.793], [6.784, 10.047, 11.051], [3.679, 10.112, 8.412], [10.27, 10.38, 7.429], [7.4, 0.042, 9.623], [9.988, 9.17, 8.443], [6.169, 7.696, 7.029], [6.127, 0.39, 8.594], [6.474, 7.048, 10.086], [3.523, 3.599, 11.432], [9.416, 6.224, 5.672], [9.2, 7.764, 6.167], [9.799, 3.365, 10.327], [3.267, 5.172, 11.006], [4.345, 9.489, 12.411], [0.128, 8.334, 11.51], [1.396, 8.692, 10.566], [8.571, 9.499, 9.12], [10.389, 3.931, 8.968], [7.904, 6.669, 10.827], [8.151, 1.434, 9.917], [7.264, 3.745, 10.816], [2.255, 7.341, 10.414], [0.442, 7.105, 13.925], [9.216, 4.729, 6.325], [3.746, 9.859, 6.792], [6.428, 7.874, 8.653], [5.076, 3.48, 6.164], [2.205, 9.547, 6.251], [0.645, 10.102, 6.096], [0.906, 2.618, 6.426], [0.977, 9.071, 9.063], [0.717, 1.18, 5.624], [5.685, 7.767, 11.315], [3.995, 2.358, 6.692], [5.842, 6.102, 6.731], [2.51, 2.918, 6.3], [4.596, 0.791, 9.075], [4.254, 0.806, 10.649], [0.59, 2.769, 8.046], [10.373, 3.712, 5.75], [2.039, 9.992, 11.281], [10.183, 8.895, 5.401], [9.669, 2.197, 15.0], [8.836, 2.256, 12.414], [4.196, 3.802, 12.91], [9.781, 4.653, 22.777], [6.176, 1.191, 18.889], [5.726, 3.138, 18.634], [10.026, 3.598, 18.106], [1.032, 0.518, 23.07], [6.281, 8.426, 24.167], [2.777, 3.18, 24.169], [6.281, 9.9, 22.778], [7.429, 6.593, 18.013], [0.848, 9.992, 19.114], [6.28, 1.928, 22.585], [1.099, 0.65, 20.854], [1.672, 4.761, 16.985], [4.529, 1.883, 24.542], [1.031, 1.888, 24.542], [7.949, 0.467, 20.958], [8.33, 4.793, 17.766], [9.78, 3.182, 24.17], [2.782, 9.903, 22.784], [9.932, 7.242, 20.474], [6.278, 3.178, 24.169], [4.693, 4.672, 15.297], [1.031, 7.136, 24.543], [9.784, 8.431, 24.171], [6.193, 10.357, 20.327], [2.781, 1.93, 22.584], [6.512, 9.11, 13.583], [4.53, 0.516, 23.069], [4.528, 5.764, 23.063], [7.985, 8.487, 17.879], [6.284, 7.176, 22.58], [6.57, 8.456, 19.589], [8.026, 1.883, 24.541], [1.098, 4.846, 19.06], [9.479, 8.781, 19.249], [2.867, 1.909, 20.51], [8.032, 7.133, 24.536], [1.03, 5.769, 23.067], [6.337, 6.34, 19.918], [1.027, 4.33, 24.596], [4.269, 3.151, 19.967], [9.278, 4.927, 15.941], [1.686, 9.004, 17.529], [4.529, 4.324, 24.591], [0.254, 3.445, 16.137], [10.072, 6.16, 18.658], [9.787, 1.932, 22.586], [2.781, 8.428, 24.169], [7.047, 3.561, 16.894], [2.524, 0.993, 18.615], [10.002, 0.742, 18.504], [7.273, 4.186, 19.486], [8.029, 4.326, 24.592], [8.126, 6.274, 20.868], [9.783, 9.903, 22.783], [6.609, 1.656, 14.507], [4.419, 0.522, 20.991], [6.28, 4.65, 22.777], [2.905, 7.312, 20.433], [4.587, 6.158, 20.907], [4.532, 7.131, 24.536], [2.779, 7.18, 22.583], [9.791, 7.182, 22.584], [5.186, 5.324, 18.331], [8.029, 5.765, 23.065], [1.004, 5.894, 20.876], [2.778, 4.652, 22.781], [8.03, 0.514, 23.07], [4.533, 9.573, 24.594], [8.029, 9.575, 24.595], [1.033, 9.578, 24.599], [3.731, 5.246, 16.998], [2.151, 2.791, 11.43], [2.619, 6.186, 18.75], [4.501, 6.02, 13.57], [3.856, 0.529, 16.362], [0.631, 1.746, 13.039], [0.707, 7.294, 16.55], [1.158, 8.414, 20.452], [7.788, 3.592, 14.452], [6.747, 5.827, 13.222], [3.893, 8.687, 19.509], [10.254, 9.837, 13.692], [9.232, 8.467, 16.334], [3.966, 2.948, 17.27], [7.947, 10.226, 14.937], [1.338, 3.222, 20.118], [3.462, 6.984, 16.016], [8.646, 7.802, 13.061], [4.476, 2.23, 14.697], [9.521, 2.09, 20.157], [4.211, 8.941, 17.307]]}, "structure_after_r2SCAN": {"cell_angstrom": [10.5, 10.5, 30.0], "elements": "Si Si Si O O Si O Si O O O O O Si O Si O Si O O O Si O O Si O O O O O Si Si Si O Si Si O Si O O O O Si O Si O O O O O Si Si O O O Si Si O O O Si O O Si O O O O O O O O O O Hf O Hf Hf Hf O O Hf O O O O O O Hf Hf O Hf Hf O O Hf Hf O O Hf Hf Hf O O O Hf O Hf O Hf Hf O O O O O Hf O O Hf O O O O O O O O O O Hf O O O O O Hf O O Hf O O O Hf O O Nd O Nd Nd O Nd O O O O O Nd O O O Nd Nd Nd", "tags": "01111111100001010101110111110010001100111110011111000000000100001001011121112222112112211221212212122121211122121112112211112121121122212122222111111111111111111111", "positions_angstrom": [[6.223, 4.49, 6.769], [6.169, 4.106, 9.89], [8.605, 2.567, 10.87], [5.035, 3.17, 10.536], [9.598, 5.393, 12.578], [2.017, 5.789, 10.284], [0.882, 5.2, 9.313], [0.646, 5.592, 13.101], [1.62, 5.683, 11.845], [4.187, 0.811, 6.118], [7.568, 8.087, 6.22], [6.368, 3.982, 8.297], [7.666, 4.291, 6.021], [6.089, 9.276, 12.123], [9.73, 7.758, 7.701], [3.47, 1.856, 16.738], [4.166, 2.169, 8.313], [10.392, 8.429, 12.977], [9.373, 4.705, 7.956], [2.226, 2.313, 15.794], [3.148, 1.076, 13.081], [3.534, 0.112, 11.876], [4.89, 8.663, 6.574], [1.094, 4.285, 13.924], [8.388, 6.481, 12.256], [5.859, 5.675, 10.122], [7.118, 9.829, 16.444], [6.874, 10.184, 11.037], [3.679, 10.112, 8.412], [10.27, 10.38, 7.429], [7.435, 0.098, 9.57], [9.988, 9.17, 8.443], [6.169, 7.696, 7.029], [6.127, 0.39, 8.594], [6.646, 7.066, 10.072], [3.568, 3.673, 11.137], [9.416, 6.224, 5.672], [9.2, 7.764, 6.167], [9.949, 3.308, 10.348], [3.337, 4.925, 10.095], [4.479, 9.425, 12.429], [0.352, 8.198, 11.432], [1.57, 8.649, 10.479], [8.571, 9.499, 9.12], [10.389, 3.931, 8.968], [8.155, 6.77, 10.648], [8.222, 1.489, 9.729], [7.475, 3.73, 10.796], [2.474, 7.351, 10.146], [0.742, 7.152, 13.777], [9.216, 4.729, 6.325], [3.746, 9.859, 6.792], [6.428, 7.874, 8.653], [5.076, 3.48, 6.164], [2.205, 9.547, 6.251], [0.645, 10.102, 6.096], [0.906, 2.618, 6.426], [0.977, 9.071, 9.063], [0.717, 1.18, 5.624], [5.951, 7.825, 11.349], [3.995, 2.358, 6.692], [5.842, 6.102, 6.731], [2.51, 2.918, 6.3], [4.596, 0.791, 9.075], [4.366, 0.758, 10.65], [0.59, 2.769, 8.046], [10.373, 3.712, 5.75], [2.217, 9.913, 11.239], [10.183, 8.895, 5.401], [9.922, 2.33, 14.839], [9.014, 2.004, 12.294], [4.025, 4.247, 12.607], [10.351, 4.968, 22.299], [6.789, 1.621, 18.47], [6.223, 3.53, 18.236], [10.442, 3.915, 17.868], [1.602, 0.833, 22.592], [6.851, 8.741, 23.689], [3.347, 3.494, 23.691], [6.851, 10.215, 22.3], [7.896, 6.976, 17.62], [1.436, 10.289, 18.574], [6.85, 2.242, 22.106], [1.615, 0.936, 20.364], [2.073, 4.998, 16.556], [5.099, 2.198, 24.064], [1.601, 2.203, 24.064], [8.558, 0.822, 20.492], [8.824, 5.181, 17.479], [10.351, 3.496, 23.692], [3.352, 10.218, 22.306], [10.511, 7.612, 20.024], [6.848, 3.493, 23.691], [5.275, 4.801, 14.906], [1.601, 7.451, 24.065], [10.354, 8.745, 23.693], [6.787, 10.764, 19.873], [3.351, 2.245, 22.106], [6.74, 9.291, 13.547], [5.101, 0.831, 22.591], [5.098, 6.079, 22.585], [8.487, 8.857, 17.465], [6.854, 7.491, 22.102], [7.212, 8.857, 19.256], [8.597, 2.198, 24.062], [1.598, 5.128, 18.648], [10.068, 9.133, 18.772], [3.41, 2.185, 20.058], [8.602, 7.448, 24.058], [1.6, 6.084, 22.588], [6.895, 6.78, 19.544], [1.597, 4.645, 24.118], [4.725, 3.49, 19.514], [9.746, 5.173, 15.641], [2.238, 9.266, 16.993], [5.099, 4.639, 24.112], [0.604, 3.561, 15.896], [10.591, 6.496, 18.211], [10.357, 2.247, 22.108], [3.352, 8.743, 23.691], [7.557, 3.92, 16.582], [3.097, 1.226, 18.179], [10.654, 1.085, 17.93], [7.681, 4.642, 19.13], [8.599, 4.64, 24.114], [8.712, 6.642, 20.407], [10.353, 10.218, 22.304], [6.847, 2.006, 14.19], [4.969, 0.82, 20.508], [6.85, 4.965, 22.299], [3.5, 7.583, 19.897], [5.132, 6.459, 20.451], [5.102, 7.446, 24.058], [3.35, 7.494, 22.104], [10.362, 7.497, 22.105], [5.639, 5.641, 17.819], [8.6, 6.08, 22.587], [1.545, 6.212, 20.407], [3.348, 4.967, 22.303], [8.601, 0.829, 22.591], [5.103, 9.888, 24.116], [8.599, 9.89, 24.117], [1.603, 9.893, 24.121], [4.193, 5.45, 16.555], [2.275, 2.752, 11.238], [3.109, 6.437, 18.248], [4.882, 6.275, 13.314], [4.342, 0.807, 15.878], [0.857, 1.863, 12.892], [1.115, 7.508, 16.198], [1.775, 8.714, 19.929], [8.073, 3.905, 14.339], [7.14, 5.831, 13.03], [4.534, 8.824, 18.848], [10.484, 9.95, 13.435], [9.699, 8.715, 15.927], [4.429, 3.213, 16.822], [8.263, 10.669, 14.58], [1.871, 3.496, 19.683], [4.001, 7.165, 15.435], [8.876, 7.859, 12.956], [4.726, 2.565, 14.251], [10.184, 2.32, 19.713], [4.678, 9.177, 16.642]]}, "notes_on_the_results": {"known_limit": "Where our DFT code holds a lanthanide's 4f shell in the core, it uses pslibrary's PAW files with an added f projector. That projector was set by agreement with VASP, so a repeat in VASP isn't wholly independent. "}, "run_times": ["melt and quench of 2 cells with the learned potential PET-MAD, 64 runs (164 atoms): 2,869 to 5,592 s each on 4 vCPUs (AMD EPYC, Intel Xeon).", "r²SCAN relaxation in our DFT code, 127 runs (164 atoms): 146 to 1,504 s each on 16 vCPUs (AMD EPYC, Intel Xeon).", "HSE06 single point in our DFT code, 4 runs (164 atoms): 504 to 680 s each on 16 vCPUs (AMD EPYC, Intel Xeon)."]}